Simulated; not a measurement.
{"formula": "Rb2CuCl3F", "space_group": "Amm2", "property": "relaxed structure and formation energy", "method": {"name": "r²SCAN+rVV10", "program": "dft"}, "notes": ["A learned potential took the relaxation's first steps, and DFT finished it. No distortion of lower symmetry was looked for, except any that an order of spins or orbitals brings, so the crystal may be unstable against one.", "The hull is built from a list of measured and predicted phases of these elements, in the same method. Most of those were relaxed by a learned potential and then loosely by DFT, which in a few left the potential's cell as it was.", "In our tests the cohesive energies of 22 transition metals missed by 0.4 eV per atom on average, and a compound carries its elements' errors in proportion.", "A label such as Cl1 counts that element's sites, in the structure's order.", "The formation energy is relative to bcc Rb, fcc Cu, Cl₂ molecules and F₂ molecules.", "Our list of phases has no other structure of this formula, so none was compared.", "A non-collinear magnetic order, of which none was calculated, may be lower.", "Its gap is called direct or indirect in the zone of the magnetic cell, which is twice as large as the crystal's primitive cell and folds its bands.", "Without a U, the gap in r²SCAN+rVV10 of a compound with moments on an open d shell can be several times too narrow.", "r²SCAN+rVV10 can choose the wrong magnetic order, or give one to a crystal that really has none."], "structure": {"cell": {"a": 4.007, "b": 9.118, "c": 10.505}, "sites": [["Rb", "4d", 0, 0.2165, 0], ["Cu", "2b", 0.5, 0, 0.2536], ["Cl", "2b", 0.5, 0, 0.4664], ["Cl", "4e", 0.5, 0.2484, 0.2481], ["F", "2b", 0.5, 0, 0.0719]], "relaxed_in": "r²SCAN+rVV10", "before_relaxation": {"source": "a calculated one, made by putting other elements into a structure from the Materials Project or the Crystallography Open Database and relaxing it with the learned potential PET-OMat", "space_group": "Amm2", "cell": {"a": 4.175, "b": 9.503, "c": 10.609}, "sites": [["Rb", "4d", 0, 0.2207, 0], ["Cu", "2b", 0.5, 0, 0.2524], ["Cl", "2b", 0.5, 0, 0.4645], ["Cl", "4e", 0.5, 0.2399, 0.2476], ["F", "2b", 0.5, 0, 0.0687]]}}, "values": {"formation_energy_eV_per_atom": -1.872, "energy_above_hull_meV_per_atom": 50, "cohesive_energy_eV_per_atom": 3.39, "band_gap_eV": 1.45, "gap_is_direct": false, "least_direct_gap_eV": 1.55, "density_g_per_cm3": 3.11, "volume_Å3_per_atom": 27.42, "magnetic_order": "antiferromagnetic", "kind_of_order_is_decided_in_this_method": true, "net_moment_μB_per_formula_unit": 0.0, "dimensions_of_bonding": 3, "is_polar": true, "nearest_neighbours_Å": {"Cu–F": 1.91, "Cu–Cl": 2.23, "Rb–F": 2.91}, "neighbours": {"Rb": "2 F at 2.91 Å (87° apart) and 6 Cl (2 at 3.29, 2 at 3.30 and 2 at 3.33 Å) [distorted RbF₂Cl₆ cube]", "Cu": "1 F at 1.91 Å and 3 Cl (1 at 2.23 and 2 at 2.27 Å) [CuFCl₃ square]", "Cl1": "1 Cu at 2.23 Å and 4 Rb at 3.29 Å", "Cl2": "1 Cu at 2.27 Å and 4 Rb (2 at 3.30 and 2 at 3.33 Å)", "F": "1 Cu at 1.91 Å and 4 Rb at 2.91 Å"}, "shortest_distances_of_other_pairs_Å": {"Rb–Cu": 3.87, "Rb–Rb": 3.95}, "lowest_mixture_of_other_formulas": [{"formula": "Rb2CuCl4", "space_group": "Cmce", "share_of_atoms": 0.667, "formation_energy_eV_per_atom": -1.693, "structure_is_from": "the Materials Project"}, {"formula": "RbCuF3", "space_group": "I4/mcm", "share_of_atoms": 0.238, "formation_energy_eV_per_atom": -2.422, "structure_is_from": "the Materials Project"}, {"formula": "RbCl", "space_group": "Pm-3m", "share_of_atoms": 0.095, "formation_energy_eV_per_atom": -2.282, "structure_is_from": "the Materials Project"}], "energy_above_that_mixture_meV_per_atom": 50}, "notes_on_the_results": {"notes": ["The RbCl in the mixture lies 5 meV per atom below its usual form, which is in space group Fm-3m (COD 9009736)."], "on_the_method": {"known_error": "On compounds with a large volume per atom in our tests, it missed measured formation enthalpies by 0.06 eV per atom and volumes by 1.7% on average. Its competing phases and elements may have used any of our builds. Put on one zero, their energies agreed within 0.13 meV per atom in nine of ten, but about one magnetic run in fifty ended in another state."}}, "run_times": {"relaxation_and_ground_state": ["The learned potential PET-MAD, first guess at the structure, which DFT may not use (7 atoms): 18 s on 4 vCPUs (AMD EPYC).", "r²SCAN+rVV10 single point, 12 runs: from 6 s (7 atoms, 32 k-points, light settings) to 41 s (7 atoms, 192 k-points, spin-polarised) on 4 vCPUs (Intel Xeon), summing to 3.9 min.", "r²SCAN+rVV10 single point (14 atoms, 96 k-points, spin-polarised): 16 s on 16 vCPUs (Intel Xeon).", "r²SCAN+rVV10 relaxation (7 atoms, 54 k-points, spin-polarised, 5 steps): 11 s on 16 vCPUs (Intel Xeon).", "r²SCAN+rVV10 single point with band energies, 3 runs (14 atoms, 96 k-points, spin-polarised): from 21 s (bands at 11 k-points) to 59 s (bands at 62 k-points) on 16 vCPUs (Intel Xeon), summing to 1.9 min.", "Together these used 55 vCPU-minutes."]}}